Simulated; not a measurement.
{"formula": "CaO2", "space_group": "C2/c", "property": "point defect", "of": {"defect": "N on O's site"}, "method": {"name": "HSE06 supercell at one k-point, with the atoms held where r²SCAN left them after a search in PBEsol, and corrected for its size", "program": "VASP 6.6.1, with our DFT code for the band gap and the permittivities, and pydefect 0.10.1 for the correction"}, "notes": ["Charges from +1 to −1 were calculated, in a supercell of 72 atoms whose images lie 10.4 Å apart. There, at one mean-value k-point, away from Γ, VASP relaxed twelve defect structures with PBEsol, and then, with r²SCAN, the best at each charge that the defect held. A relaxation stops, often at its first step in the second functional, once it is predicted to gain under 4 meV more in the first or 8 meV in the second, and that gain is counted. One that runs out of steps may have up to 50 meV left. The size correction (after Kumagai and Oba) uses a static permittivity of 8.0 to 10.2 by axis.", "Only the nearest neighbours are listed, so longer bonds may be left out.", "The remaining notes are on the crystal's structure and ground state.", "The gap in r²SCAN is typically 20 to 30% too narrow, by our tests."], "caution": "Some of these results are doubtful; see the notes after them.", "values": {"host_band_gap_eV": 5.3, "stable_charges": [1, 0, -1], "transition_levels": [{"charges": "+1/0", "above_valence_band_eV": 1.35, "below_conduction_band_eV": 3.96}, {"charges": "0/-1", "above_valence_band_eV": 3.15, "below_conduction_band_eV": 2.15}]}, "structure": {"cell": {"a": 7.085, "b": 3.557, "c": 6.691, "beta": 118.87}, "sites": [["Ca", "4e", 0, 0.1578, 0.25], ["O", "8f", 0.1662, 0.3433, 0.0197]], "relaxed_in": "r²SCAN", "starting_structure": "a calculated one from the Open Quantum Materials Database"}, "ground_state": {"method": "r²SCAN", "program": "our DFT code", "energy_above_hull_meV_per_atom": 0, "magnetic_order": "none"}, "notes_on_the_results": {"notes": ["VASP then ran HSE06 on three of the defect's structures and on the perfect cell, with the atoms held. Those are the states that were stable in r²SCAN or might become so, and the hybrid hasn't tested any other charge. The valence-band top is the perfect cell's highest level, moved by r²SCAN's step from its k-point to the true top, and the gap of 5.3 eV is HSE06's by our DFT code.", "As the Fermi level rises through the gap, the defect's charge goes from +1 to 0, then −1. (+1/0) lies 1.35 eV above the valence-band top and 3.96 eV below the conduction-band bottom. (0/−1) lies 3.15 eV above the valence-band top and 2.15 eV below the conduction-band bottom.", "Counting from the valence-band top, the study from r²SCAN's energies, in the same gap, has (+1/0) at 1.32 eV; (0/−1) at 2.98 eV.", "At a charge of −1, it has 2 O at 1.43 to 1.54 Å, where O had 1 O at 1.49 Å, and lies 0.4 Å off the site, and one O atom has moved 1.5 Å towards the defect's site. At a charge of 0, with one unpaired electron and 59% of the atoms' spin on one N, it has 2 O at 1.36 Å, where O had 1 O at 1.49 Å, and lies 0.5 Å off the site, and one O atom has moved 1.7 Å towards the defect's site. At a charge of +1, it has 2 O at 1.27 Å, where O had 1 O at 1.49 Å, and lies 0.6 Å off the site, and one O atom has moved 1.8 Å towards the defect's site.", "At a charge of +1, HSE06 leaves a force of 1.9 eV/Å, net of any in the perfect cell, on an atom, so that state might gain up to some tenths of an eV by relaxing.", "In the study in r²SCAN, the last electron at a charge of −1 is bound hardly more deeply, if at all, than one that traps itself in the perfect crystal, which gains 2.32 eV with its self-interaction avoided. So it may belong or pass to the host, and that charge may not be stable. HSE06 often makes so wide a gap too narrow, by a few tenths of an eV or, in the widest, by over 2 eV, so levels may lie further from one edge or both than is given, and one just inside the true gap may be missed."], "on_the_method": {"known_error": "Only two deep acceptors' levels were checked, which were 0.06 and 0.13 eV deeper than measured."}}, "run_times": {"this_property": ["Our DFT code, r²SCAN single point (6 atoms, 144 k-points): 5 s on 4 vCPUs (AMD EPYC).", "Our DFT code, HSE06 single point with band energies (6 atoms, 81 k-points, bands at 5 k-points): 21 s on 16 vCPUs (AMD EPYC).", "Our DFT code, r²SCAN single point with band energies (6 atoms, 256 k-points, bands at 4 k-points): 7 s on 4 vCPUs (AMD EPYC).", "Our DFT code, r²SCAN DFPT Γ-point phonons, permittivity and Born charges with their ground state (6 atoms, 144 k-points, further k-points of its own for the field's response): 11 s on 16 vCPUs (AMD EPYC).", "pydefect, finite-size charge corrections, 13 runs: 2 to 3 s each on 4 vCPUs (AMD EPYC), summing to 35 s.", "Its runs, timed or not, include those on the perfect crystal, and the semilocal search for the defect's structures."]}}